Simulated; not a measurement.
{"compound": "Mo(C10H16Si)(CO)3", "formula": "C13H16MoO3Si", "g_per_mol": 344.3, "ligands_with_charges_guessed_from_their_bond_lengths": {"C10H16Si": "Cc1ccc([Si](C)(C)C)cc1, bound by 6 C in the start", "CO": "[C-]#[O+], bound by 1 C in the start"}, "crystal": "This packing is hypothetical. The start is the measured structure of Cr(C10H16Si)(CO)3 (at 149 K, Haghiri et al., 2007, doi:10.1107/S1600536807012159; COD 2212960), with its Cr replaced by Mo. A real crystal of the compound, if there is one, may pack or join in another way, which would probably make it less volatile. As it's used here, it's in P2_1/c and is made of molecules, with 4 C13H16MoO3Si in a primitive cell.", "method": "Plane-wave PAW DFT in VASP 6.6.1, at 520 eV, without spin–orbit coupling. rev-vdW-DF2 relaxed the crystal, with its cell and in its starting symmetry unless a mode at Γ proved clearly unstable, and the free molecule. r²SCAN-D4, r²SCAN+rVV10 and, in all but the dearest crystals, PBE0-D4 are single points on those structures. The compound is taken to stay this crystal and to evaporate whole: melting, other crystal forms, the loss of a ligand and decomposition weren't calculated, so a value doesn't show that it can be sublimed. Each molecule is in a cube that keeps it over 9 Å from its images, with a dipole correction. The crystal's k-mesh is 3×2×1 for its energies, in a primitive cell of 6.9×11.9×17.7 Å, and repeats over at least 10.5 Å for its relaxation. PBE0's exact exchange is cut off at 7 Å in both phases. No larger or smaller molecule was tried in the vapour. Its vibrations weren't calculated, so it has no vapour pressure, and the crystal's stability is untested.", "known_errors": ["In a check against measurements, rev-vdW-DF2 met our marks for enthalpies and temperatures, but missed our mark for changes between like compounds. They're mostly halides, carbonyls, cyclopentadienyls and β-diketonates, with no amide or alkoxide. Some vibrations, single points and gases' shapes were redone after its first scores.", "On 69 measured crystals the enthalpy's mean error was 13% in rev-vdW-DF2, 13% in r²SCAN-D4, 19% in r²SCAN+rVV10 and 11% in PBE0-D4, with biases of +8%, +3%, +17% and +3%. Part of that is the measurements', as two of one compound differ by 13% on average, in the 39 that have several. In rev-vdW-DF2 the change between 92 like pairs was off by 14 kJ/mol (81% of its mean size), with the right sign in 40 of the 53 changes of 10 kJ/mol or more.", "On 29, the kelvins at which a measured pressure is reached were off by 8%, 12%, 8% and 12%, in that order of methods, and the pressures by a mean 1.0, 1.6, 1.0 and 1.7 powers of ten. For the 16 metal-organics, hypothetical packings included, log10 of the calculated pressure over the measured one averaged +1.2, +1.9, +0.1 and +2.4, and 9 M(acac)3's entropies of sublimation were 12 to 20% too high, which r²SCAN+rVV10's high enthalpies offset.", "Hypothetical packings were off by 24% in 25 enthalpies and 15% in 6 temperatures, in rev-vdW-DF2. The worst temperature, ZrBr4's, was off by -44%.", "A second DFT program, our DFT code, repeated 44 early crystals' static energies on the same structures. It differed by a mean 1.5% in r²SCAN+rVV10, but was always lower in rev-vdW-DF2: by 4 to 7% for compounds with carbon, and by up to 18% for halides.", "In small crystals, 680 eV (six tested) or finer grids (five) moved the static energies by 0.6% at most. Another 3 Å on the least vacuum and the mesh's least repeat (eleven) moved them by up to 0.3%, or 2% in SbI3. A larger cell for the vibrations moved six crystals' entropies by up to 1.6%, and their lowest optical modes by up to 7%, but in 39 whose first cell had forces of over 0.04 eV/Å it moved the entropy by up to 6%, and in 17 of those a low mode by 10 to 58%. ", "For a random 30 early molecules of over 35 atoms, a longer search of the gas's shapes, from another seed, gained at most 0.6 kJ/mol (0.3% of the static energy). "], "spin": {"net_unpaired_electrons": "0", "about": "No other spin of the crystal's own molecule was calculated."}, "sublimation": [{"change": "Mo(C10H16Si)(CO)3, crystal → Mo(C10H16Si)(CO)3, gas", "static_energy_kJ_per_mol": {"rev-vdW-DF2": 122.9, "r²SCAN-D4": 115.1, "r²SCAN+rVV10": 129.6, "PBE0-D4": 112.9, "range": "16.7 kJ/mol, 14% of their mean size"}, "enthalpy_at_298_K_kJ_per_mol_guessed_as_2RT_less": {"rev-vdW-DF2": 118.0, "r²SCAN-D4": 110.1, "r²SCAN+rVV10": 124.7, "PBE0-D4": 108.0, "range": "16.7 kJ/mol, 14% of their mean size"}}], "parts_of_the_first_static_energy_kJ_per_mol": {"parting_the_rigid_molecules_in_rev-vdW-DF2": 126.8, "their_relaxing_in_the_gas_in_rev-vdW-DF2": -3.9, "the_D4_term_of_r²SCAN-D4": 64.5, "the_D4_term_of_PBE0-D4": 107.9}, "in_rev-vdW-DF2": {"mean_bonds_Å": {"relaxed_crystal": {"Mo–C": 2.243}, "gas": {"Mo–C": 2.232}}, "crystal": {"density_g_per_cm3": 1.597, "short_contacts_between_molecules_Å": {"O···H": 2.44, "C···H": 2.77, "O···C": 3.15, "Mo···O": 4.03}, "space_group": "P2_1/c", "hall_symbol": "-P 2ybc", "cell_Å_and_degrees": [6.902, 17.717, 12.565, 90.0, 111.22, 90.0], "fractional_sites": "Mo 0.7501 0.8471 0.0486; Si 0.7696 0.6365 0.0043; O 0.0892 0.8203 0.2909; O 0.7307 0.0158 0.1176; O 0.4085 0.8159 0.1528; C 0.9604 0.8307 0.2003; C 0.7381 0.9519 0.0933; C 0.5385 0.8274 0.1148; C 0.7453 0.9705 0.8289; C 0.7854 0.5650 0.8972; C 0.0078 0.6299 0.1377; C 0.5252 0.6205 0.0347; C 0.9447 0.8526 0.9245; C 0.5650 0.8485 0.8457; C 0.9472 0.7773 0.9632; C 0.5704 0.7733 0.8852; C 0.7520 0.8900 0.8681; C 0.7614 0.7350 0.9441; H 0.7735 0.9728 0.7480; H 0.5929 0.9959 0.8148; H 0.8660 0.0051 0.8911; H 0.9317 0.5706 0.8814; H 0.6559 0.5721 0.8150; H 0.7781 0.5073 0.9284; H 0.0012 0.6700 0.2034; H 0.1490 0.6423 0.1191; H 0.0265 0.5726 0.1742; H 0.5135 0.6603 0.0996; H 0.5242 0.5627 0.0672; H 0.3851 0.6268 0.9571; H 0.0906 0.8828 0.9410; H 0.4159 0.8762 0.8028; H 0.0980 0.7518 0.0103; H 0.4227 0.7444 0.8691"}, "gas": {"Mo(C10H16Si)(CO)3": {"search": "The learned potential OrbMol-v2 relaxed 32 shaken starts, with any groups turned, and no other isomer tried. DFT relaxed the shape that it has in the crystal's start, and the potential's lowest. They ended within 0.3 kJ/mol. One ring was then turned halfway to its next atom and it was relaxed again, which gained under 0.3 kJ/mol, if anything.", "ligand_atoms_at_bonding_distance": "Mo has 9 C", "dipole_D": 6.48, "structure_Å": "Mo -0.549 0.625 0.082; Si 2.078 -2.160 0.285; O -1.687 -0.511 2.779; O 1.436 2.363 1.784; O -2.638 2.962 0.273; C -1.267 -0.064 1.781; C 0.677 1.724 1.161; C -1.853 2.095 0.231; C -2.081 1.214 -3.029; C 2.858 -3.413 -0.884; C 3.394 -1.009 0.967; C 1.179 -3.047 1.673; C 0.269 0.822 -2.142; C -1.484 -0.791 -1.584; C 1.192 0.069 -1.370; C -0.545 -1.529 -0.817; C -1.094 0.420 -2.222; C 0.829 -1.148 -0.714; H -2.085 0.857 -4.073; H -3.099 1.106 -2.630; H -1.822 2.281 -3.036; H 3.373 -2.913 -1.719; H 2.098 -4.085 -1.313; H 3.599 -4.036 -0.357; H 2.961 -0.245 1.631; H 3.950 -0.492 0.170; H 4.129 -1.587 1.550; H 0.685 -2.339 2.355; H 1.895 -3.642 2.262; H 0.414 -3.745 1.296; H 0.590 1.742 -2.634; H -2.522 -1.121 -1.643; H 2.217 0.439 -1.286; H -0.894 -2.423 -0.295"}}}, "run_times": ["r²SCAN single point on a molecule, to choose its spin, in VASP (34 atoms): 94 s on 16 vCPUs (AMD EPYC).", "rev-vdW-DF2 relaxation of a crystal and its cell in VASP (136 atoms): 2,035 s on 16 vCPUs (Intel Xeon).", "single points on a crystal, up to r²SCAN+rVV10, in VASP (136 atoms): 892 s on 16 vCPUs (Intel Xeon).", "single points on a crystal, up to PBE0, in VASP (136 atoms): 5,928 s on 32 vCPUs (AMD EPYC).", "rev-vdW-DF2 single point on a molecule in its crystal's shape, in VASP (34 atoms): 103 s on 16 vCPUs (AMD EPYC).", "a search of a molecule's shapes, with the learned potential OrbMol-v2 (34 atoms): 180 s on 8 vCPUs (AMD EPYC).", "rev-vdW-DF2 relaxation of a molecule in VASP, 3 runs (34 atoms): 1,400 to 2,530 s each on 16 vCPUs (AMD EPYC).", "single points on a molecule, up to r²SCAN+rVV10, in VASP (34 atoms): 276 s on 16 vCPUs (Intel Xeon).", "single points on a molecule, up to PBE0, in VASP (34 atoms): 462 s on 16 vCPUs (AMD EPYC)."]}